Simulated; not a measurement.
{"formula": "YAgHfS4", "space_group": "Imma", "property": "infrared spectrum", "method": {"name": "r²SCAN, from the harmonic vibrations at Γ and the Born charges", "program": "dft", "known_error": "In our tests of r²SCAN on 200 measured infrared and Raman lines of 41 crystals, half of the frequencies were within 1.6% and nine in ten within 7%, soft ones worst, but no intensity was compared with a measurement."}, "notes": ["By symmetry, the optical modes are 5Ag + 2B1g + 4B2g + 4B3g, seen in Raman spectra alone; 8B1u + 6B2u + 6B3u, seen in infrared spectra alone; and 4Au, seen in neither.", "Only a few kinds of bond are examined in naming a mode's motion, so it may also stretch others.", "The lines are at their harmonic, transverse frequencies. Stability away from Γ wasn't calculated. Intensities are areas, averaged over directions and for a mole of the formula as it's written. A relative one has the largest as 100, and is null where symmetry forbids the line. Brackets give the direction of the field that is absorbed. Only the main shares of the kinetic energy are given.", "The values leave out spin–orbit coupling.", "The remaining notes are on the crystal's structure and ground state.", "r²SCAN puts Cu's and Ag's filled d levels too high, so such a compound's gap is typically 0.6 to 1.1 eV too narrow, and can close."], "caution": "Some of these results are doubtful; see the notes after them.", "structure": {"cell": {"a": 7.56, "b": 7.89, "c": 11.002}, "sites": [["Ag", "4e", 0, 0.25, 0.6291], ["Y", "4a", 0, 0, 0], ["Hf", "4c", 0.25, 0.25, 0.25], ["S", "8h", 0, 0.0276, 0.249], ["S", "8i", 0.2439, 0.25, 0.0198]], "relaxed_in": "r²SCAN", "starting_structure": "a calculated one from the Alexandria database"}, "values": {"infrared_active_lines": 20, "strongest_line_cm-1": 205, "its_intensity_km_per_mol": 588, "total_intensity_km_per_mol": 3474, "highest_polar_longitudinal_frequency_cm-1": 341, "lines": [{"frequency_cm-1": 48, "symmetry": "Au", "relative_intensity": null, "raman_active": false, "kinetic_energy": "Hf 57%, Y 26%, S 17%"}, {"frequency_cm-1": 58, "symmetry": "B3u (∥ a)", "relative_intensity": 1, "raman_active": false, "kinetic_energy": "Hf 63%, Y 23%"}, {"frequency_cm-1": 58, "symmetry": "B2u (∥ b)", "relative_intensity": 0, "raman_active": false, "kinetic_energy": "Y 63%, S 20%, Hf 16%"}, {"frequency_cm-1": 67, "symmetry": "B3u (∥ a)", "relative_intensity": 4, "raman_active": false, "kinetic_energy": "Ag 57%, Hf 39%"}, {"frequency_cm-1": 69, "symmetry": "B2u (∥ b)", "relative_intensity": 1, "raman_active": false, "kinetic_energy": "Ag 68%, Y 15%"}, {"frequency_cm-1": 70, "symmetry": "B3g", "relative_intensity": null, "raman_active": true, "kinetic_energy": "Ag 99%"}, {"frequency_cm-1": 72, "symmetry": "B1u (∥ c)", "relative_intensity": 0, "raman_active": false, "kinetic_energy": "Ag 62%, Hf 17%"}, {"frequency_cm-1": 76, "symmetry": "B2g", "relative_intensity": null, "raman_active": true, "kinetic_energy": "Ag 98%"}, {"frequency_cm-1": 76, "symmetry": "Ag", "relative_intensity": null, "raman_active": true, "kinetic_energy": "Ag 98%"}, {"frequency_cm-1": 88, "symmetry": "Au", "relative_intensity": null, "raman_active": false, "kinetic_energy": "Y 45%, Hf 40%"}, {"frequency_cm-1": 100, "symmetry": "B1u (∥ c)", "relative_intensity": 0, "raman_active": false, "kinetic_energy": "Hf 48%, Y 44%"}, {"frequency_cm-1": 132, "symmetry": "B3u (∥ a)", "relative_intensity": 92, "raman_active": false, "kinetic_energy": "Hf 38%, S 37%, Ag 18%", "motion": "stretches Hf–S"}, {"frequency_cm-1": 146, "symmetry": "B1u (∥ c)", "relative_intensity": 23, "raman_active": false, "kinetic_energy": "Hf 53%, Y 22%"}, {"frequency_cm-1": 155, "symmetry": "B2u (∥ b)", "relative_intensity": 8, "raman_active": false, "kinetic_energy": "Y 53%, Hf 22%, S 16%"}, {"frequency_cm-1": 179, "symmetry": "B3u (∥ a)", "relative_intensity": 82, "raman_active": false, "kinetic_energy": "S 63%, Y 19%, Hf 16%", "motion": "stretches Hf–S"}, {"frequency_cm-1": 197, "symmetry": "B1u (∥ c)", "relative_intensity": 80, "raman_active": false, "kinetic_energy": "S 63%, Hf 21%"}, {"frequency_cm-1": 205, "symmetry": "B2u (∥ b)", "relative_intensity": 100, "raman_active": false, "kinetic_energy": "S 74%, Y 15%"}, {"frequency_cm-1": 208, "symmetry": "B1u (∥ c)", "relative_intensity": 71, "raman_active": false, "kinetic_energy": "Y 65%, S 22%"}, {"frequency_cm-1": 209, "symmetry": "Au", "relative_intensity": null, "raman_active": false, "kinetic_energy": "S 78%, Y 20%", "motion": "stretches Hf–S"}, {"frequency_cm-1": 211, "symmetry": "B3g", "relative_intensity": null, "raman_active": true, "kinetic_energy": "S 100%"}, {"frequency_cm-1": 215, "symmetry": "B3u (∥ a)", "relative_intensity": 18, "raman_active": false, "kinetic_energy": "S 79%, Y 18%", "motion": "stretches Hf–S"}, {"frequency_cm-1": 220, "symmetry": "B1g", "relative_intensity": null, "raman_active": true, "kinetic_energy": "S 100%"}, {"frequency_cm-1": 225, "symmetry": "B2u (∥ b)", "relative_intensity": 34, "raman_active": false, "kinetic_energy": "S 74%, Y 26%"}, {"frequency_cm-1": 226, "symmetry": "B2g", "relative_intensity": null, "raman_active": true, "kinetic_energy": "S 100%", "motion": "stretches Hf–S"}, {"frequency_cm-1": 229, "symmetry": "Ag", "relative_intensity": null, "raman_active": true, "kinetic_energy": "S 100%"}, {"frequency_cm-1": 234, "symmetry": "B1g", "relative_intensity": null, "raman_active": true, "kinetic_energy": "S 100%", "motion": "stretches Hf–S"}, {"frequency_cm-1": 255, "symmetry": "Au", "relative_intensity": null, "raman_active": false, "kinetic_energy": "S 91%"}, {"frequency_cm-1": 259, "symmetry": "B1u (∥ c)", "relative_intensity": 5, "raman_active": false, "kinetic_energy": "S 94%", "motion": "stretches Hf–S"}, {"frequency_cm-1": 261, "symmetry": "B3g", "relative_intensity": null, "raman_active": true, "kinetic_energy": "S 99%"}, {"frequency_cm-1": 269, "symmetry": "B2g", "relative_intensity": null, "raman_active": true, "kinetic_energy": "S 99%", "motion": "stretches Ag–S and Hf–S"}, {"frequency_cm-1": 278, "symmetry": "Ag", "relative_intensity": null, "raman_active": true, "kinetic_energy": "S 99%", "motion": "stretches Hf–S and Ag–S"}, {"frequency_cm-1": 289, "symmetry": "B2u (∥ b)", "relative_intensity": 23, "raman_active": false, "kinetic_energy": "S 79%", "motion": "stretches Ag–S and Hf–S"}, {"frequency_cm-1": 295, "symmetry": "B3g", "relative_intensity": null, "raman_active": true, "kinetic_energy": "S 99%", "motion": "stretches Ag–S"}, {"frequency_cm-1": 297, "symmetry": "B1u (∥ c)", "relative_intensity": 21, "raman_active": false, "kinetic_energy": "S 80%", "motion": "stretches Ag–S and Hf–S"}, {"frequency_cm-1": 302, "symmetry": "B3u (∥ a)", "relative_intensity": 24, "raman_active": false, "kinetic_energy": "S 79%", "motion": "stretches Ag–S and Hf–S"}, {"frequency_cm-1": 308, "symmetry": "Ag", "relative_intensity": null, "raman_active": true, "kinetic_energy": "S 99%"}, {"frequency_cm-1": 328, "symmetry": "B2g", "relative_intensity": null, "raman_active": true, "kinetic_energy": "S 99%", "motion": "stretches Hf–S"}, {"frequency_cm-1": 334, "symmetry": "B1u (∥ c)", "relative_intensity": 4, "raman_active": false, "kinetic_energy": "S 88%", "motion": "stretches Ag–S and Hf–S"}, {"frequency_cm-1": 349, "symmetry": "Ag", "relative_intensity": null, "raman_active": true, "kinetic_energy": "S 100%", "motion": "stretches Ag–S and Hf–S"}]}, "ground_state": {"method": "r²SCAN", "program": "dft", "energy_above_hull_meV_per_atom": 0, "magnetic_order": "none"}, "notes_on_the_results": {"notes": ["The second strongest line, at 132 cm⁻¹, is 92% as strong as the strongest, so a small error could make them change places.", "The Born charges, as means over directions and each element's atoms, are 1.15 for Ag, 3.74 for Y, 5.19 for Hf and −2.52 for S. A line's dipole needn't follow from the mean Born charges, since their principal values run from 2.25 to 5.70 for Y, from 3.68 to 6.80 for Hf and from −3.32 to −1.87 for S."]}, "run_times": {"this_property": ["r²SCAN DFPT Γ-point phonons, permittivity and Born charges with their ground state (14 atoms, 72 k-points, further k-points of its own for the field's response): 2.5 min on 16 vCPUs (AMD EPYC)."]}}